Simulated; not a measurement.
{"formula": "Dy5Ho3N8", "space_group": "R-3m", "property": "refractive index and optical absorption", "method": {"name": "r²SCAN by independent particles, moved to HSE06's gap, without excitons, local fields, phonons or spin–orbit coupling", "program": "our DFT code", "known_error": "We have no test with 4f electrons held in the core, and in our tests on 54 other crystals with direct gaps over 1.2 eV, it missed the refractive index measured below the gap by 3% on average."}, "notes": ["The onsets share the error of HSE06's gap. In our tests on six semiconductors with 4f electrons in the core, HSE06's gap was narrower than the measured one, mostly an edge of absorption, by 0.35 eV on average and by up to 0.6.", "The remaining notes are on the crystal's structure and ground state.", "Dy and Ho are calculated as trivalent, with their 4f electrons held in the core, so those moments and levels are left out. Their PAW files are pslibrary's, regenerated with an added f projector that was set by agreement with VASP."], "caution": "Some of these results are doubtful; see the notes after them.", "structure": {"cell": {"a": 6.893, "c": 16.885}, "sites": [["Dy", "3a", 0, 0, 0], ["Dy", "3b", 0, 0, 0.5], ["Dy", "9d", 0.5, 0, 0.5], ["Ho", "9e", 0.5, 0, 0], ["N", "6c", 0, 0, 0.2505], ["N", "18h", 0.1663, 0.8337, 0.5837]], "relaxed_in": "r²SCAN", "starting_structure": "a calculated one from the Alexandria database"}, "values": {"refractive_index_at_long_wavelengths": 3.1, "electronic_permittivity": 9.61, "refractive_index_at_589_nm": 2.91, "birefringence_at_long_wavelengths": 0.0, "birefringence_at_589_nm": 0.001, "abbe_number": null, "onset_of_direct_absorption_at_1_per_μm_eV": 1.18, "onset_above_band_gap_eV": 0.32, "onset_of_direct_absorption_at_10_per_μm_eV": 1.33, "direct_absorption_at_589_nm_per_μm": 21, "efficiency_of_an_ideal_solar_cell_0.5_μm_thick_by_direct_absorption_percent": 21.7}, "ground_state": {"method": "r²SCAN", "program": "our DFT code", "energy_above_hull_meV_per_atom": 2, "magnetic_order_without_4f_moments": "none"}, "notes_on_the_results": {"notes": ["Every transition is moved up by 0.48 eV, which makes the least direct gap 0.86 eV, as in HSE06. That is also its band gap.", "The transition across r²SCAN's least direct gap, at Γ, is forbidden or nearly so: its Kane energy 2|p|²/m is under 0.01 eV. The first transition at that point whose mean Kane energy is 1 eV or more lies 0.38 eV higher.", "Direct absorption that is under 1 per μm, but can still matter in a thick piece, begins at the least direct gap of 0.86 eV.", "Up to 8 eV, the mean ε₂, smoothed by 0.1 eV, has a peak of 6.3 at 1.6 eV.", "Light of 589 nm lies above the direct gap, so the index there is the real part of a complex one, which we haven't tested and which can change fast with the wavelength. The mean index doesn't rise from 656 nm to 486, where it is 3.04 and 2.73, so it has no Abbe number.", "Sunlight (AM1.5G) offers 52.1 mA/cm² above the band gap of 0.86 eV, of which a film 500 nm thick on a mirror, with no reflection at its front, absorbs 41.3. With only the radiative loss of a perfect absorber with that gap, a film's efficiency would be 21.7%. That is as uncertain as the absorption near the edge.", "The shift exceeds the gap that it corrects, so the strength of the absorption near the edge is uncertain. The 4f electrons of Dy and Ho are held in the core, so every transition from or to them is missing, and the real crystal can absorb light below these onsets.", "The remaining notes are on the crystal's structure and ground state.", "In r²SCAN, a gap as narrow as this crystal's is often half the real one, or less."]}, "run_times": {"this_property": ["Our DFT code, HSE06 single point (16 atoms, 4×4×4 k-mesh): 72 s on 16 vCPUs (Intel Xeon).", "Our DFT code, r²SCAN single point with independent-particle optics (16 atoms, 5×5×5 k-mesh, 154 bands, k·p interpolation between the k-points): 4.0 min on 4 vCPUs (Intel Xeon).", "Our DFT code, r²SCAN single point with independent-particle optics (16 atoms, 5×5×5 k-mesh, 1 k-point for the optics, 59 empty bands): 39 s on 4 vCPUs (Intel Xeon).", "Together these used 38 vCPU-minutes."]}}